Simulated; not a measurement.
{"formula": "Ca3CuGa3", "space_group": "C2/m", "property": "relaxed structure and formation energy", "method": {"name": "r²SCAN", "program": "dft", "known_error": "On alloys and other crystals with few anions or none in our tests, it missed measured formation enthalpies by 0.05 eV per atom and volumes by 1.5% on average. Its competing phases and elements may have used any of our builds. Put on one zero, their energies agreed within 0.13 meV per atom in nine of ten, but about one magnetic run in fifty ended in another state."}, "notes": ["The hull is built from a list of measured and predicted phases of these elements, in the same method. Most of those were relaxed by a learned potential and then loosely by DFT, which in a few left the potential's cell as it was.", "In our tests the cohesive energies of 22 transition metals missed by 0.4 eV per atom on average, and a compound carries its elements' errors in proportion.", "The states at the Fermi level are averaged over about 0.1 eV.", "A label such as Ca1 counts that element's sites, in the structure's order.", "The formation energy is relative to fcc Ca, fcc Cu and α-Ga.", "Our list of phases has no other structure of this formula, so none was compared."], "values": {"formation_energy_eV_per_atom": -0.452, "energy_above_hull_meV_per_atom": 20, "cohesive_energy_eV_per_atom": 3.12, "band_gap_eV": 0.0, "states_at_fermi_level_per_eV_per_atom": 0.64, "unenhanced_sommerfeld_coefficient_mJ_per_K2_per_mol_of_atoms": 1.51, "density_g_per_cm3": 4.0, "volume_Å3_per_atom": 23.32, "magnetic_order": "none", "dimensions_of_bonding": 3, "is_polar": false, "nearest_neighbours_Å": {"Cu–Ga": 2.48, "Ga–Ga": 2.57, "Ca–Ga": 3.09}, "neighbours": {"Ca1": "7 Ga (4 at 3.13, 1 at 3.24 and 2 at 3.36 Å), 4 Cu (2 at 3.16, 1 at 3.17 and 1 at 3.22 Å) and 4 Ca (1 at 3.63, 2 at 3.77 and 1 at 3.83 Å)", "Ca2": "7 Ga at 3.15 to 3.24 Å and 6 Ca at 3.71 to 3.85 Å", "Ca3": "6 Ga at 3.09 to 3.22 Å, 2 Cu at 3.34 Å and 6 Ca at 3.71 to 3.85 Å", "Cu": "4 Ga (2 at 2.48, 1 at 2.52 and 1 at 2.62 Å) and 6 Ca at 3.16 to 3.34 Å", "Ga1": "3 Cu (2 at 2.48 and 1 at 2.62 Å), 1 Ga at 3.08 Å and 6 Ca at 3.09 to 3.36 Å", "Ga2": "2 Ga at 2.57 and 2.59 Å (114° apart) and 7 Ca at 3.13 to 3.18 Å", "Ga3": "1 Cu at 2.52 Å, 1 Ga at 2.59 Å (Cu–Ga–Ga 118°) and 7 Ca at 3.12 to 3.24 Å"}, "shortest_distances_of_other_pairs_Å": {"Cu–Cu": 3.62}, "lowest_mixture_of_other_formulas": [{"formula": "CaGa", "space_group": "Cmcm", "share_of_atoms": 0.571, "formation_energy_eV_per_atom": -0.534, "structure_is_from": "the Materials Project"}, {"formula": "CaCuGa", "space_group": "Imm2", "share_of_atoms": 0.429, "formation_energy_eV_per_atom": -0.389, "structure_is_by_analogy": true}], "energy_above_that_mixture_meV_per_atom": 20}, "structure": {"cell": {"a": 10.844, "b": 4.42, "c": 14.583, "beta": 110.92}, "sites": [["Ca", "4i", 0.0292, 0, 0.385], ["Ca", "4i", 0.1057, 0, 0.923], ["Ca", "4i", 0.2503, 0, 0.2305], ["Cu", "4i", 0.2556, 0, 0.5998], ["Ga", "4i", 0.3482, 0, 0.4569], ["Ga", "4i", 0.3974, 0, 0.9211], ["Ga", "4i", 0.4484, 0, 0.7607]], "relaxed_in": "r²SCAN", "before_relaxation": {"source": "a calculated one from the Alexandria database", "space_group": "C2/m", "cell": {"a": 11.047, "b": 4.357, "c": 14.802, "beta": 110.25}, "sites": [["Ca", "4i", 0.0264, 0, 0.3854], ["Ca", "4i", 0.1082, 0, 0.922], ["Ca", "4i", 0.2491, 0, 0.2324], ["Cu", "4i", 0.2603, 0, 0.6039], ["Ga", "4i", 0.3452, 0, 0.4581], ["Ga", "4i", 0.3953, 0, 0.9212], ["Ga", "4i", 0.4554, 0, 0.7616]]}}, "notes_on_the_results": {"notes": ["DFT reaches this structure both by itself and after a learned potential has taken the relaxation's first steps. No distortion of lower symmetry was looked for, except any that an order of spins or orbitals brings, so the crystal may be unstable against one.", "No moments survive from a start with parallel spins."]}, "run_times": {"relaxation_and_ground_state": ["The learned potential PET-MAD, first guess at the structure, which DFT may not use (14 atoms): 13 s on 4 vCPUs (AMD EPYC).", "r²SCAN single point, 3 runs (14 atoms): from 26 s (120 k-points, light settings) to 32 s (36 k-points, spin-polarised) on 4 vCPUs (AMD EPYC), summing to 90 s.", "r²SCAN single point, 2 runs (14 atoms): 14 s (120 k-points, spin-polarised, light settings) and 18 s (288 k-points) on 16 vCPUs (AMD EPYC).", "r²SCAN relaxation, 2 runs (14 atoms): 12 s (54 k-points, 4 steps) and 48 s (120 k-points, 12 steps) on 16 vCPUs (AMD EPYC).", "r²SCAN single point with band energies (14 atoms, 144 k-points, bands at 232 k-points): 35 s on 16 vCPUs (AMD EPYC).", "Together these used 41 vCPU-minutes."]}}